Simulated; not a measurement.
{"formula": "Y2PdPt9", "space_group": "P4/mmm", "property": "relaxed structure and formation energy", "method": {"name": "r²SCAN", "program": "our DFT code", "known_error": "On alloys and other crystals with few anions or none in our tests, it missed measured formation enthalpies by 0.05 eV per atom and volumes by 1.5% on average. Its competing phases and elements may have used any of our builds. Put on one zero, their energies agreed within 0.13 meV per atom in nine of ten, but about one magnetic run in fifty ended in another state."}, "notes": ["A learned potential took the relaxation's first steps, and DFT finished it. No distortion of lower symmetry was looked for, except any that an order of spins or orbitals brings, so the crystal may be unstable against one.", "The values with spin–orbit coupling rest on a further run, with no atom moved. All the others leave it out. In our tests on six compounds, our DFT code and VASP differed by 0.01 eV per atom on average in the coupling's effect on the formation energy.", "The hull is built from a list of measured and predicted phases of these elements, in the same method. Most of those were relaxed by a learned potential and then loosely by DFT, which in a few left the potential's cell as it was.", "In our tests the cohesive energies of 22 transition metals missed by 0.4 eV per atom on average, and a compound carries its elements' errors in proportion.", "The states at the Fermi level are averaged over about 0.1 eV.", "A label such as Pt1 counts that element's sites, in the structure's order.", "The formation energy is relative to hcp Y (ferromagnetic in r²SCAN, unlike the real metal; the moments lower that metal by about 40 meV per Y atom), fcc Pd (ferromagnetic in r²SCAN, unlike the real metal; the moments lower that metal by about 10 meV per Pd atom) and fcc Pt.", "Our list of phases has no other structure of this formula, so none was compared."], "values": {"formation_energy_eV_per_atom": -0.692, "energy_above_hull_meV_per_atom": 56, "cohesive_energy_eV_per_atom": 5.98, "band_gap_eV": 0.0, "states_at_fermi_level_per_eV_per_atom": 0.99, "unenhanced_sommerfeld_coefficient_mJ_per_K2_per_mol_of_atoms": 2.33, "density_g_per_cm3": 17.07, "volume_Å3_per_atom": 16.54, "magnetic_order": "none", "formation_energy_with_spin_orbit_eV_per_atom": -0.659, "band_gap_with_spin_orbit_eV": 0.0, "states_at_fermi_level_with_spin_orbit_per_eV_per_atom": 0.98, "dimensions_of_bonding": 3, "is_polar": false, "nearest_neighbours_Å": {"Pd–Pt": 2.79, "Pt–Pt": 2.79, "Y–Pt": 2.86}, "neighbours": {"Y": "12 Pt (4 at 2.86 and 8 at 2.90 Å) [cuboctahedron]", "Pd": "12 Pt (8 at 2.79 and 4 at 2.86 Å) [cuboctahedron]", "Pt1": "8 Pt at 2.79 Å and 4 Pd at 2.86 Å [cuboctahedron]", "Pt2": "8 Pt (4 at 2.86 and 4 at 2.90 Å) and 4 Y at 2.90 Å [cuboctahedron]", "Pt3": "4 Y at 2.86 Å and 8 Pt at 2.90 Å [cuboctahedron]", "Pt4": "2 Pd at 2.79 Å, 8 Pt (2 at 2.79, 4 at 2.86 and 2 at 2.90 Å) and 2 Y at 2.90 Å [cuboctahedron]"}, "lowest_mixture_of_other_formulas": [{"formula": "YPt5", "space_group": "P6/mmm", "share_of_atoms": 0.5, "formation_energy_eV_per_atom": -0.741, "structure_is_by_analogy": true}, {"formula": "YPdPt4", "space_group": "F-43m", "share_of_atoms": 0.5, "formation_energy_eV_per_atom": -0.756, "structure_is_from": "OQMD"}], "energy_above_that_mixture_meV_per_atom": 56}, "structure": {"cell": {"a": 4.039, "c": 12.17}, "sites": [["Y", "2g", 0, 0, 0.329], ["Pd", "1a", 0, 0, 0], ["Pt", "1c", 0.5, 0.5, 0], ["Pt", "2e", 0, 0.5, 0.5], ["Pt", "2h", 0.5, 0.5, 0.3295], ["Pt", "4i", 0, 0.5, 0.1585]], "relaxed_in": "r²SCAN", "before_relaxation": {"source": "a calculated one from the Alexandria database", "space_group": "P4/mmm", "cell": {"a": 4.068, "c": 12.272}, "sites": [["Y", "2g", 0, 0, 0.3296], ["Pd", "1a", 0, 0, 0], ["Pt", "1c", 0.5, 0.5, 0], ["Pt", "2e", 0, 0.5, 0.5], ["Pt", "2h", 0.5, 0.5, 0.3296], ["Pt", "4i", 0, 0.5, 0.1589]]}}, "notes_on_the_results": {"notes": ["No lower state came from starting with parallel or opposed spins. The first, coarse run had moments, which died in the relaxation."]}, "run_times": {"relaxation_and_ground_state": ["The learned potential PET-MAD, first guess at the structure, which DFT may not use (12 atoms): 10 s on 4 vCPUs (AMD EPYC).", "Our DFT code, r²SCAN single point, 19 runs (12 atoms): from 10 s (144 k-points, light settings) to 28 s (144 k-points, spin-polarised, light settings) on 4 vCPUs, summing to 5.7 min.", "Our DFT code, r²SCAN single point (24 atoms, 72 k-points, spin-polarised, light settings): 16 s on 16 vCPUs (Intel Xeon).", "Our DFT code, r²SCAN relaxation, 3 runs (12 atoms): from 11 s (243 k-points, spin-polarised, 4 steps) to 18 s (243 k-points, spin-polarised, 5 steps) on 16 vCPUs (Intel Xeon), summing to 46 s.", "Our DFT code, r²SCAN single point with band energies (12 atoms, 256 k-points, bands at 115 k-points): 19 s on 16 vCPUs (Intel Xeon).", "Our DFT code, r²SCAN single point with density of states (12 atoms, 147 k-points, 1,176-point k-mesh for the density of states): 9 s on 16 vCPUs (AMD EPYC).", "Our DFT code, r²SCAN+SOC single point with density of states (12 atoms, 147 k-points, 1,176-point k-mesh for the density of states): 55 s on 16 vCPUs (Intel Xeon).", "Together these used 62 vCPU-minutes."]}}